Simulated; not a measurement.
{"formula": "CrSe2", "space_group": "P6_3/mmc", "property": "magnetocrystalline anisotropy and orbital moments", "method": {"name": "r²SCAN with spin–orbit coupling, in the projected form, by second variation, without the spins' canting", "program": "dft", "known_error": "Our tests hardly cover such a crystal, and so don't give its error. r²SCAN has no unique form for spins that can tilt. On 60 random magnets with small cells, in the DFT code but with older PAW data and coarser k-meshes, the spin–orbit part in its multicollinear form, which we trust less, differed from the projected form's by a median of 21%, and had the other sign for 6."}, "notes": ["These values belong to the calculated collinear order, which may well not be the real one, and another order would have others.", "None of the insulators with first-row d³ or high-spin d⁵ ions that we set against measurement had a measured anisotropy over 0.3 meV per magnetic atom. Where the calculated one was larger, PBE and r²SCAN have differed by as much as a factor of two or three.", "The anisotropy is for 0 K, and includes the dipolar energy. We haven't tested the orbital moments against measurements.", "The remaining notes are on the crystal's structure and ground state.", "Without a U, the gap in r²SCAN+rVV10 of a compound with moments on an open d shell can be several times too narrow.", "r²SCAN+rVV10 can choose the wrong magnetic order, or give one to a crystal that really has none."], "caution": "Some of these results are doubtful; see the notes after them.", "values": {"anisotropy_constant_MJ_per_m3": -1.51, "anisotropy_energy_meV_per_magnetic_atom": -0.57, "easy_plane_at_right_angles_to": "c", "direction_is_clear_of_the_known_error": null, "orbital_moments_μB": {"spins along c": {"Cr": 0.002, "Se": 0.005}, "spins along [120]": {"Cr": 0.013, "Se": 0.006}}}, "structure": {"cell": {"a": 3.304, "c": 12.893}, "sites": [["Cr", "2b", 0, 0, 0.25], ["Se", "4f", "1/3", "2/3", 0.1284]], "relaxed_in": "r²SCAN+rVV10", "starting_structure": "a calculated one from the Alexandria database"}, "ground_state": {"method": "r²SCAN+rVV10", "program": "dft", "energy_above_hull_meV_per_atom": 153, "magnetic_order": "antiferromagnetic"}, "notes_on_the_results": {"notes": ["In the calculated order, spins are opposed in 2/3 of the Cr–Cr pairs at 3.30 Å. The real crystal's pattern can be another.", "These values may be far off, even in sign, since it is an insulator whose Cr has 2 of one spin's d orbitals, and none of the other's, over 80% full.", "Spin–orbit coupling is added to the collinear state by second variation. In r²SCAN the spin moments within atomic spheres are Cr ±2.18, Se ±0.07 μB. Without spin–orbit coupling, and on a rough k-mesh, the gap is about 0.5 eV.", "The spins come out lying in the plane at right angles to c. Along c they cost 0.57 meV per magnetic atom more, so K = −1.51 MJ/m³. Within the plane, [120] is easier than a by 0.07 meV per magnetic atom. The order has less symmetry than the crystal, and this is for the domain whose spins are reversed by the shortest step along [110] and kept by that along a.", "In meV per magnetic atom, the energy along [120] less that along c is made of −0.57 from spin–orbit coupling in second variation and +0.00 from the dipolar fields between the atoms (without a sample's shape). Half the change in each element's spin–orbit energy is Cr −0.25, Se −0.30. That splits what two elements cause together equally between them, and would add up to the first part if second order were exact.", "Orbital moments are means over a site's atoms, projected on orthogonalised (Löwdin) atomic orbitals, in second variation, and positive where parallel to the atom's spin.", "The dipolar part is summed over the spin density of the run without spin–orbit coupling. It leaves out each atom's field on itself, taking an atom to be all the points that lie nearest to it.", "In its projected form, r²SCAN sees the spin density only along the direction that is being tested, so a tilt of the spins away from that direction has no exchange field. Symmetry lets the spins cant when they lie along some of these directions. The projected form leaves out the energy of that canting, which can exceed the whole anisotropy, and reverse its sign. Second variation in the multicollinear form, which includes canting but can also give an ion a false anisotropy, above all one of spin ½, would make the whole energy along [120] less that along c −0.74 meV per magnetic atom, in place of −0.57.", "The finest k-mesh has 256 points, with a smearing of 0.05 eV. The directions are compared by their free energies at that smearing. The PAW data and the cutoff, of 528 eV, are the defaults of the DFT code.", "The remaining notes are on the crystal's structure and ground state.", "Another structure of this formula, one from the Materials Project in space group P-3m1, lies 110 meV per atom below the crystal.", "A non-collinear magnetic order, of which none was calculated, is likely to be lower.", "In its magnetic order, a distortion strains the crystal by up to 0.8% and shifts atoms by up to 0.01 Å, which is averaged out in the structure that is given."]}, "run_times": {"this_property": ["r²SCAN single point (24 atoms, 32 k-points, spin-polarised): 37 s on 8 vCPUs (Intel Xeon).", "NumPy and SciPy, dipolar sum over the spin density: 16 s on 8 vCPUs (Intel Xeon).", "r²SCAN single point with force-theorem magnetic anisotropy, continued from the converged state, 3 runs (24 atoms, 32 k-points, spin-polarised): from 2.5 min to 9.6 min (256-point k-mesh for the non-self-consistent bands) on 8 vCPUs (Intel Xeon), summing to 19 min.", "Together these used 2.7 vCPU-hours."]}}